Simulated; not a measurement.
{"formula": "CsLiCoSe2", "space_group": "I-4m2", "property": "band gap", "method": {"name": "HSE06, without phonons or spin–orbit coupling", "program": "dft", "known_error": "In our tests on 44 magnetic insulators of 3d metals, HSE06 missed the measured gap, mostly an edge of absorption, by 0.7 eV on average, and was usually too wide."}, "notes": ["Whether the gap is direct is judged in the zone of the magnetic cell, which is twice as large as the crystal's primitive cell and folds its bands.", "HSE06 can open a false gap in a magnetic chalcogenide, pnictide or intermetallic compound of V, Cr, Fe, Co or Ni that is really a metal, or make a real gap far too wide: in one of our tests three times the measured one.", "Excitations within a partly filled d shell can absorb light far below this gap.", "The remaining notes are on the crystal's structure and ground state.", "r²SCAN+rVV10 can choose the wrong magnetic order, or give one to a crystal that really has none."], "structure": {"cell": {"a": 4.143, "c": 14.417}, "sites": [["Cs", "2a", 0, 0, 0], ["Li", "2c", 0, 0.5, 0.25], ["Co", "2d", 0, 0.5, 0.75], ["Se", "4e", 0, 0, 0.3441]], "relaxed_in": "r²SCAN+rVV10", "starting_structure": "a calculated one from the Alexandria database"}, "values": {"band_gap_eV": 2.77, "gap_type": "indirect", "least_direct_gap_eV": 3.12}, "ground_state": {"method": "r²SCAN+rVV10", "program": "dft", "energy_above_hull_meV_per_atom": 0, "band_gap_eV": 1.2, "magnetic_order": "antiferromagnetic"}, "run_times": {"this_property": ["HSE06 single point with band energies (10 atoms, 36 k-points, bands at 7 k-points, spin-polarised): 57 s on 16 vCPUs (Intel Xeon)."]}}